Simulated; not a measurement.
{"formula": "Rb2CeNpS4", "space_group": "P2/m", "property": "band gap", "method": {"name": "HSE06, without phonons or spin–orbit coupling", "program": "dft", "known_error": "We have no test on such magnets, and in our tests on four magnetic dioxides of actinides HSE06 missed the measured gap by 0.3 eV on average."}, "notes": ["Whether the gap is direct is judged in the zone of the magnetic cell, which is twice as large as the crystal's primitive cell and folds its bands.", "HSE06 with spin–orbit coupling isn't set up here for magnets.", "Spin–orbit coupling, which is left out, splits a partly filled f shell, and may change this gap markedly.", "The remaining notes are on the crystal's structure and ground state.", "r²SCAN leaves the 4f electron of trivalent Ce at the Fermi level, which can make an insulator a metal. A partly filled 4f shell has several states in r²SCAN, and a calculation can end in one that is up to 0.1 eV per atom above the lowest.", "A partly filled 5f shell has several states in r²SCAN, and a calculation can end in one that is up to 0.1 eV per atom above the lowest, with another gap and another ranking of the magnetic orders.", "The ground state's moments on neptunium are the spins alone, without the orbital moments that spin–orbit coupling brings. The real moments on neptunium, and their order, may be quite different, or they may vanish.", "r²SCAN puts the filled 5f levels of neptunium too high and the empty ones too low, so the real gap may be much wider than r²SCAN's.", "r²SCAN+rVV10 can choose the wrong magnetic order, or give one to a crystal that really has none."], "caution": "The crystal's structure or ground state is in some doubt; see the notes after the results.", "values": {"band_gap_eV": 2.1, "gap_type": "indirect, but nearly direct", "least_direct_gap_eV": 2.12, "band_gap_with_spin_orbit_eV": null}, "structure": {"cell": {"a": 7.289, "b": 4.211, "c": 7.969, "beta": 107.73}, "sites": [["Rb", "1a", 0, 0, 0], ["Rb", "1e", 0.5, 0.5, 0], ["Ce", "1f", 0, 0.5, 0.5], ["Np", "1g", 0.5, 0, 0.5], ["S", "2m", 0.2362, 0, 0.6988], ["S", "2n", 0.271, 0.5, 0.3032]], "relaxed_in": "r²SCAN+rVV10", "starting_structure": "a calculated one from the Alexandria database"}, "ground_state": {"method": "r²SCAN+rVV10", "program": "dft", "energy_above_hull_meV_per_atom": 0, "band_gap_eV": 0.78, "magnetic_order": "antiferromagnetic"}, "notes_on_the_results": {"notes": ["The remaining notes are on the crystal's structure and ground state.", "A further run with spin–orbit coupling ended with markedly other moments than the ground state's, which may or may not be the coupling's doing."]}, "run_times": {"this_property": ["HSE06 single point with band energies, 2 runs (16 atoms, 3×3×3 k-mesh, bands at 8 k-points, spin-polarised): 15 to 17 min each on 32 vCPUs (Intel Xeon).", "PBEsol+U single point, with its SCF unconverged, 2 runs (16 atoms, 8 k-points, spin-polarised): 2.4 to 10 min each on 4 vCPUs (Intel Xeon).", "PBEsol+U single point (16 atoms, 8 k-points, spin-polarised): 4.8 min on 16 vCPUs (Intel Xeon).", "PBEsol+U single point (16 atoms, 8 k-points, spin-polarised): 63 s on 4 vCPUs (Intel Xeon).", "PBEsol+U search for the lowest filling of the orbitals (16 atoms, 8 k-points, spin-polarised, light settings): 8.8 min on 4 vCPUs (Intel Xeon).", "Together these used 20 vCPU-hours."]}}